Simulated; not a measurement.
{"formula": "HfPd14Zn", "space_group": "P4/mmm", "property": "relaxed structure and formation energy", "method": {"name": "r²SCAN", "program": "dft", "known_error": "On alloys and other crystals with few anions or none in our tests, it missed measured formation enthalpies by 0.05 eV per atom and volumes by 1.5% on average. Its competing phases and elements may have used any of our builds. Put on one zero, their energies agreed within 0.13 meV per atom in nine of ten, but about one magnetic run in fifty ended in another state."}, "notes": ["A learned potential took the relaxation's first steps, and DFT finished it. No distortion of lower symmetry was looked for, except any that an order of spins or orbitals brings, so the crystal may be unstable against one.", "The values with spin–orbit coupling rest on a further run, with no atom moved. All the others leave it out.", "The hull is built from a list of measured and predicted phases of these elements, in the same method. Most of those were relaxed by a learned potential and then loosely by DFT, which in a few left the potential's cell as it was.", "In our tests the cohesive energies of 22 transition metals missed by 0.4 eV per atom on average, and a compound carries its elements' errors in proportion.", "The states at the Fermi level are averaged over about 0.1 eV.", "A label such as Pd1 counts that element's sites, in the structure's order.", "The formation energy is relative to hcp Hf, fcc Pd (ferromagnetic in r²SCAN, unlike the real metal; the moments lower that metal by about 10 meV per Pd atom) and hcp Zn.", "Our list of phases has no other structure of this formula, so none was compared."], "values": {"formation_energy_eV_per_atom": -0.32, "energy_above_hull_meV_per_atom": 26, "cohesive_energy_eV_per_atom": 4.4, "band_gap_eV": 0.0, "states_at_fermi_level_per_eV_per_atom": 0.88, "unenhanced_sommerfeld_coefficient_mJ_per_K2_per_mol_of_atoms": 2.08, "density_g_per_cm3": 11.93, "volume_Å3_per_atom": 15.08, "magnetic_order": "none", "formation_energy_with_spin_orbit_eV_per_atom": -0.32, "band_gap_with_spin_orbit_eV": 0.0, "states_at_fermi_level_with_spin_orbit_per_eV_per_atom": 0.86, "dimensions_of_bonding": 3, "is_polar": false, "nearest_neighbours_Å": {"Pd–Zn": 2.74, "Hf–Pd": 2.75, "Pd–Pd": 2.75}, "neighbours": {"Hf": "12 Pd (8 at 2.75 and 4 at 2.79 Å) [cuboctahedron]", "Pd1, Pd2 and Pd3": "12 Pd at 2.78 to 2.79 Å [cuboctahedron]", "Pd4": "8 Pd at 2.75 Å, 2 Hf at 2.79 Å and 2 Zn at 2.79 Å [cuboctahedron]", "Pd5": "1 Zn at 2.74 Å, 10 Pd (2 at 2.75, 3 at 2.78 and 5 at 2.79 Å) and 1 Hf at 2.75 Å [cuboctahedron]", "Zn": "12 Pd (8 at 2.74 and 4 at 2.79 Å) [cuboctahedron]"}, "shortest_distances_of_other_pairs_Å": {"Hf–Zn": 3.94}, "lowest_mixture_of_other_formulas": [{"formula": "HfPd8", "space_group": "I4/mmm", "share_of_atoms": 0.562, "formation_energy_eV_per_atom": -0.453, "structure_is_from": "Alexandria"}, {"formula": "Pd8Zn", "space_group": "I4/mmm", "share_of_atoms": 0.375, "formation_energy_eV_per_atom": -0.166, "structure_is_from": "OQMD"}, {"formula": "Pd2Zn", "space_group": "Pnma", "share_of_atoms": 0.062, "formation_energy_eV_per_atom": -0.48, "structure_is_from": "the Materials Project"}], "energy_above_that_mixture_meV_per_atom": 26}, "structure": {"cell": {"a": 5.573, "c": 7.77}, "sites": [["Hf", "1a", 0, 0, 0], ["Pd", "1b", 0, 0, 0.5], ["Pd", "1d", 0.5, 0.5, 0.5], ["Pd", "2e", 0, 0.5, 0.5], ["Pd", "2f", 0, 0.5, 0], ["Pd", "8r", 0.2507, 0.2507, 0.2463], ["Zn", "1c", 0.5, 0.5, 0]], "relaxed_in": "r²SCAN", "before_relaxation": {"source": "a calculated one from the Alexandria database", "space_group": "P4/mmm", "cell": {"a": 5.637, "c": 7.812}, "sites": [["Hf", "1a", 0, 0, 0], ["Pd", "1b", 0, 0, 0.5], ["Pd", "1d", 0.5, 0.5, 0.5], ["Pd", "2e", 0, 0.5, 0.5], ["Pd", "2f", 0, 0.5, 0], ["Pd", "8r", 0.2505, 0.2505, 0.2463], ["Zn", "1c", 0.5, 0.5, 0]]}}, "notes_on_the_results": {"notes": ["No lower state came from starting with parallel or opposed spins."]}, "run_times": {"relaxation_and_ground_state": ["The learned potential PET-MAD, first guess at the structure, which DFT may not use (16 atoms): 10 s on 4 vCPUs (Intel Xeon).", "r²SCAN single point, 8 runs (16 atoms): from 20 s (36 k-points, spin-polarised) to 45 s (150 k-points, spin-polarised, light settings) on 4 vCPUs (Intel Xeon), summing to 4.1 min.", "r²SCAN single point, 3 runs (16 atoms): from 15 s to 27 s (both of those: 150 k-points, spin-polarised, light settings) on 16 vCPUs (Intel Xeon), summing to 67 s.", "r²SCAN relaxation, 2 runs (16 atoms): 10 s (150 k-points, 4 steps) and 25 s (864 k-points, 5 steps) on 16 vCPUs.", "r²SCAN single point with band energies (16 atoms, 245 k-points, bands at 100 k-points): 19 s on 16 vCPUs (Intel Xeon).", "r²SCAN single point with density of states (16 atoms, 72 k-points, 576-point k-mesh for the density of states): 14 s on 16 vCPUs (Intel Xeon).", "r²SCAN+SOC single point with density of states (16 atoms, 72 k-points, 576-point k-mesh for the density of states): 78 s on 16 vCPUs (Intel Xeon).", "Together these used 74 vCPU-minutes."]}}